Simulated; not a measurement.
{"formula": "RaIrF6", "space_group": "R-3", "property": "electric field gradients and quadrupole couplings", "method": {"name": "r²SCAN", "program": "dft", "known_error": "These runs use the DFT code's usual PAW data, as the ground state did."}, "notes": ["The gradients are for atoms at rest. Vzz is the tensor's principal value of largest size. A coupling is the size of eQVzz/h, for the isotope's tabulated quadrupole moment Q (Stone, IAEA, INDC(NDS)-0833, 2021).", "Spin–orbit coupling is left out, which can move the gradients at and beside Ir. In our tests it moved some heavy elements' by next to nothing, and Bi's in Bi₂Se₃ by over half.", "We haven't compared a gradient at Ra with measurement, so the known error doesn't cover it.", "The gradient at Ir depends on how its open d shell is filled, which spin–orbit coupling, left out here, can change. In our tests on four salts of Fe with nearly degenerate d orbitals, the splittings were mostly 1.6 to 3 times too large.", "The remaining notes are on the crystal's structure and ground state.", "Nearly all the compounds of Ra from which the hull is built are copies of like elements' compounds, so a missing competing phase is likelier than usual.", "The magnetic orders were compared without spin–orbit coupling, which is strong on Ir, and can change which is lowest.", "r²SCAN can choose the wrong magnetic order, or give one to a crystal that really has none."], "caution": "The crystal's structure or ground state is in some doubt; see the notes after the results.", "structure": {"cell": {"a": 7.518, "c": 7.41}, "sites": [["Ra", "3a", 0, 0, 0], ["Ir", "3b", 0, 0, 0.5], ["F", "18f", 0.0665, 0.2293, 0.6613]], "relaxed_in": "r²SCAN", "starting_structure": "a calculated one, made by putting other elements into a structure from the Materials Project or the Crystallography Open Database, with its cell estimated from like compounds, by learned potentials and a fit to DFT's volumes"}, "values": {"sites": {"Ra": {"Vzz_1e21_V_per_m2": -9.86, "asymmetry": 0.49}, "Ir": {"Vzz_1e21_V_per_m2": -42.8, "asymmetry": 0.12, "Vzz_axis": "towards a neighbouring F", "isotope": "191Ir", "quadrupole_coupling_size_MHz": 844, "highest_NQR_line_MHz": 423}, "F": {"Vzz_1e21_V_per_m2": 17.6, "asymmetry": 0.18}}}, "ground_state": {"method": "r²SCAN", "program": "dft", "energy_above_hull_meV_per_atom": 0, "magnetic_order": "ferromagnetic", "kind_of_order_is_decided_in_this_method": false}, "notes_on_the_results": {"notes": ["By Löwdin's projections in the DFT code, Ir's d orbitals hold 6.72 electrons, and dxy + dx²−y² − (dxz + dyz)/2 − dz² is −0.60, with z along the axis of Vzz. These counts move charge from anions to cations, so they compare only between sites with like neighbours, and to about 0.03 electron. A positive imbalance makes Vzz more positive, but uneven p orbitals, which aren't counted, often outweigh it.", "The gradient at Ir is less sure than the known error says.", "The gradients are those of the magnetic state, whose order, uneven filling of the orbitals or slight distortion can give a site a gradient or an asymmetry that the structure's symmetry forbids. Where it makes a site's atoms differ, the largest is given. Vzz runs from +16.0 to +17.6 at F. An NQR line leaves out the hyperfine field of that order, which would split it.", "The remaining notes are on the crystal's structure and ground state.", "The magnetic order is undecided, since the lowest states are too close to rank with confidence.", "A distortion to a lower symmetry strains the crystal by up to 2.2% and shifts atoms by up to 0.02 Å, which is averaged out in the structure that is given.", "Without a U, the gap in r²SCAN of a compound with moments on an open d shell can be several times too narrow.", "We don't give the band gap with spin–orbit coupling, which is in doubt."]}, "run_times": {"this_property": ["r²SCAN single point with electric field gradients (8 atoms, 360 k-points, spin-polarised): 74 s on 4 vCPUs (Intel Xeon).", "r²SCAN single point (8 atoms, 360 k-points, spin-polarised): 34 s on 16 vCPUs (AMD EPYC).", "Together these used 14 vCPU-minutes."]}}